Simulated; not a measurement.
{"formula": "AuAsSe", "space_group": "Cm", "property": "plasma frequency and Fermi velocity", "method": {"name": "r²SCAN+rVV10", "program": "The DFT code and BoltzTraP2 26.3.1", "known_error": "In our tests on 28 metals, its plasma frequencies missed the measured ones by 13% in the median and were mostly too high, most of all in the magnets Fe and FeSn, at 1.7 and 2.6 times the measured."}, "notes": ["BoltzTraP2 interpolated the bands from 2213 irreducible k-points. The sums over the Fermi surface are at 300 K, without spin–orbit coupling. The plasma frequency is Drude's, unscreened. All electrons are taken to have one mean free path λ, which isn't calculated. Correlations that make electrons heavier are left out.", "The remaining notes are on the crystal's structure and ground state.", "The crystal lies 43 meV per atom above another structure of this formula, one from our own calculations in space group Pbca."], "structure": {"cell": {"a": 7.822, "b": 3.781, "c": 4.56, "beta": 93.5}, "sites": [["Au", "2a", 0, 0, 0], ["As", "2a", 0.3851, 0, 0.2935], ["Se", "2a", 0.6109, 0, 0.6789]], "relaxed_in": "r²SCAN+rVV10", "starting_structure": "a calculated one from the Alexandria database"}, "values": {"plasma_frequency_eV": 2.85, "rms_fermi_velocity_1e5_m_per_s": 6.55, "resistivity_times_mean_free_path_1e-16_ohm_m2": 42.1, "lowest_plasma_frequency_eV": 1.7, "highest_plasma_frequency_eV": 3.33, "resistivity_times_mean_free_path_along_best_axis_1e-16_ohm_m2": 32.4, "resistivity_times_mean_free_path_along_worst_axis_1e-16_ohm_m2": 106}, "ground_state": {"method": "r²SCAN+rVV10", "program": "dft", "energy_above_hull_meV_per_atom": 43, "magnetic_order": "none"}, "notes_on_the_results": {"notes": ["The plasma frequency is 3.33 eV along b, 3.23 at 20° from c and 1.70 at 20° from the normal to the bc plane, with a root mean square of 2.85. On their own k-mesh, these sums have 0.16 states per eV and atom at the Fermi level.", "The resistivity times λ is 106 × 10⁻¹⁶ Ω m² at 6° from [101] and 32.4 across that direction, with a harmonic mean of 42.1."]}, "run_times": {"this_property": ["r²SCAN+rVV10 single point with band energies, 3 runs (3 atoms, 672 k-points): from 20 s (bands at 295 k-points) to 46 s (bands at 320 k-points) on 4 vCPUs (Intel Xeon), summing to 1.9 min.", "r²SCAN+rVV10 single point with band energies, 2 runs (3 atoms, 672 k-points): 9 s (bands at 860 k-points) and 14 s (bands at 2,213 k-points) on 16 vCPUs (AMD EPYC).", "BoltzTraP2, band interpolation and Boltzmann transport, 3 runs (3 atoms, 2 bands): from 7 s (295 irreducible k-points) to 20 s (2,213 irreducible k-points) on 4 vCPUs, summing to 36 s.", "Together these used 16 vCPU-minutes."]}}